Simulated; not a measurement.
{"formula": "Cs2TlMo3F12", "space_group": "C2/m", "property": "refractive index and optical absorption", "method": {"name": "r²SCAN+U by independent particles, moved to HSE06's gap, without excitons, local fields, phonons or spin–orbit coupling", "program": "dft", "known_error": "We have no test on magnets, and in our tests on 54 other crystals with direct gaps over 1.2 eV, it missed the refractive index measured below the gap by 3% on average."}, "notes": ["In a magnet one shift for all transitions is crude, and those within an ion's own shell, which colour many such crystals, are missing. With Tl, spin–orbit coupling could lower the edge by anything from almost nothing to about 1.2 eV, and no value from this spectrum is corrected for that. If p, d or f levels of Tl form a band edge, spin–orbit coupling mixes them, which can brighten a weak or forbidden transition, though not one that parity forbids, and can shrink the spread between polarisations.", "Spin–orbit coupling, which is left out, may change the gap and this spectrum.", "The onsets share the error of HSE06's gap. In our one test on a magnet of a 4d or 5d metal HSE06's gap was about 2 eV wider than the measured one, and in 44 magnetic insulators of 3d metals it missed by 0.7 eV on average.", "Coordinates of k are in the reciprocal axes of the conventional cell.", "The remaining notes are on the crystal's structure and ground state.", "The gap in r²SCAN+U may be too narrow, but a U on Mo or W can also open a gap in a crystal that is really a metal.", "r²SCAN+U can choose the wrong magnetic order, or give one to a crystal that really has none."], "values": {"refractive_index_at_long_wavelengths": 1.61, "electronic_permittivity": 2.6, "refractive_index_at_589_nm": 1.64, "refractive_index_at_589_nm_by_polarisation": {"at 50° from c": 1.62, "along b": 1.62, "at 13° from a": 1.66}, "birefringence_at_long_wavelengths": 0.034, "birefringence_at_589_nm": 0.036, "abbe_number": 37, "onset_of_direct_absorption_at_1_per_μm_eV": 4.33, "onset_above_band_gap_eV": 1.0, "onset_of_direct_absorption_at_10_per_μm_eV": 5.7, "direct_absorption_at_589_nm_per_μm": 0, "efficiency_of_an_ideal_solar_cell_0.5_μm_thick_by_direct_absorption_percent": 0.2}, "structure": {"cell": {"a": 13.623, "b": 7.776, "c": 8.196, "beta": 126.83}, "sites": [["Cs", "4i", 0.3996, 0, 0.6659], ["Tl", "2a", 0, 0, 0], ["Mo", "2c", 0, 0, 0.5], ["Mo", "4e", 0.25, 0.25, 0], ["F", "4i", 0.1152, 0, 0.419], ["F", "4i", 0.2583, 0, 0.1003], ["F", "8j", 0.0997, 0.2007, 0.7019], ["F", "8j", 0.1283, 0.3029, 0.0583]], "relaxed_in": "r²SCAN+U (U = 2.7 eV on Mo)", "starting_structure": "a calculated one from the Alexandria database"}, "ground_state": {"method": "r²SCAN+U", "program": "dft", "energy_above_hull_meV_per_atom": 6, "magnetic_order": "ferrimagnetic"}, "notes_on_the_results": {"notes": ["Every transition is moved down by 0.21 eV, which makes the least direct gap 3.40 eV, as in HSE06. The band gap in HSE06 is 3.33 eV, and without phonons nothing is absorbed between the two.", "The transition across r²SCAN+U's least direct gap, at the zone-boundary point k = (1, 0, −0.5), is forbidden or nearly so: its Kane energy 2|p|²/m is under 0.01 eV. The first transition at that point whose mean Kane energy is 1 eV or more lies 1.89 eV higher.", "Direct absorption that is under 1 per μm, but can still matter in a thick piece, begins at the least direct gap of 3.40 eV.", "Some polarisation reaches 1 per μm at 4.18 eV, and at 4.76 eV all of them do, a spread of 0.57 eV. The first polarisation lies along b and the last at 8° from a, 90° apart.", "Up to 10 eV, the mean ε₂, smoothed by 0.1 eV, has 5 peaks, of which the lowest in energy and the most prominent are 0.40 at 4.9 eV, 1.4 at 6.7 eV, 2.1 at 7.9 eV and 2.4 at 8.7 eV.", "The remaining notes are on the crystal's structure and ground state.", "The crystal's relaxation began in space group R-3m with 18 atoms in the primitive cell, and didn't keep that symmetry."]}, "run_times": {"this_property": ["HSE06 single point with band energies (18 atoms, 16 k-points, bands at 3 k-points, spin-polarised): 19 s on 16 vCPUs (AMD EPYC 9R45).", "PBEsol+U single point (18 atoms, 2×2×2 k-mesh, spin-polarised): 5 s on 4 vCPUs (Intel Xeon 6975P-C).", "HSE06 single point (18 atoms, 16 k-points, spin-polarised): 16 s on 16 vCPUs (AMD EPYC).", "r²SCAN+U single point with independent-particle optics (18 atoms, 128 k-points, 163 bands, k·p interpolation between the k-points, spin-polarised): 4.0 min on 16 vCPUs (Intel Xeon).", "r²SCAN+U single point with independent-particle optics (18 atoms, 128 k-points, 1 k-point for the optics, 52 empty bands, spin-polarised): 36 s on 16 vCPUs (AMD EPYC).", "Together these used 83 vCPU-minutes."]}}